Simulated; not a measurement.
{"property": "how strain changes a hop's barrier", "host": "α-Al2O3", "formula": "Al2O3", "defect": "an interstitial C", "symbol": "C_i", "method": "Plane-wave PAW DFT, in a supercell of 190 sites with one k-point away from Γ, Gaussian smearing of 0.01 eV and no symmetry, at 0 K and without vibrations, dispersion or spin–orbit coupling. The starts are the lowest form and the highest saddle of the lowest path for long-range travel that a search with elastic bands had found in r²SCAN, without strain and with an older build. r²SCAN relaxed the atoms to 0.005 eV/Å without strain, and to 0.01 at each strain of the series. The saddle, to twice those forces, came from a minimum-mode search that tested its curvature and order once but not its ends, and was mostly followed by relaxations across that mode and our own Newton steps along it. HSE06 and PBEsol each moved the atoms again, without strain. Each method has its own lattice and elastic constants, and its cutoff's middle is 570 eV in r²SCAN, 510 eV in HSE06 and 510 eV in PBEsol. Each relaxed cell was searched for lower electronic states. A strained one starts from the unstrained structure and magnetic order, so another form may come lower under strain. Dipoles come from the stress less the perfect supercell's, averaged over the defect's own symmetry. Charged formation energies have Kumagai and Oba's correction, with r²SCAN's static permittivity and its slope in the strain. Their dipoles take the band edge's own slope, in place of the program's estimated offset. A barrier is a plain difference of energies.", "known_error": "This kind missed its check against measurements. The main methods missed five measured migration volumes, all small, by 93% of their mean size on average. Only one was in a host with a gap, germanium, where r²SCAN has the right sign but over twice the size. No saddle's anisotropy was checked. A migration volume can depend on the supercell's size, mostly in oxides and Ge. In r²SCAN a larger supercell changed 13 of 77 migration volumes by over 10% and 0.5 Å³, with a median of 19% among those. Ten of them were among the 32 in oxides, and two among the five in Ge.", "definitions": "Strain and stress are positive in tension. The conventional cell's a lies along x and its b in the plane of x and y, and tensors are listed as xx, yy, zz, yz, xz and xy. The elastic dipole is minus the formation energy's slope in the strain, with the atoms' chemical potentials fixed. The relaxation volume is that energy's slope in the pressure, where 1 Å³ is 6.24 meV/GPa. It's the crystal's change of volume at a fixed number of sites. An atom's listed neighbours are only its nearest, and may leave out bonds that are over about a tenth longer. A charged defect's values depend on where its electrons go, and have the Fermi level tied to the valence band's top unless they name the conduction band. Where a strain splits either edge, dipoles and slopes take its mean. The barrier is the saddle's energy over the lowest form's, which needn't lie beside it, and leaves out the defect's formation. The migration dipole is the saddle's less the mean over the lowest form's orientations, and a positive migration volume means that pressure raises the barrier. Under biaxial strain the crystal is a film on the named plane with a free face, and under uniaxial stress a bar along the named direction with free sides, both by linear elasticity. Slopes are for the printed orientation under each equivalent plane or direction. The series takes at each sign the one that lowers the energy most, as if the defect could turn, and does so for the form and the saddle separately, so it gives the easiest copy of this hop, which needn't be enough for long-range travel. The barrier's slopes hold only while a strain splits the lowest form's orientations by less than kT.", "notes": ["The search for this path had a higher r²SCAN barrier in a larger supercell, so the barrier here, and any rate from it, probably depends on the cell's size.", "In the search its energy depended noticeably on the supercell's size.", "Another saddle on the path lay within 0.15 eV of this one, and could become the highest under strain.", "This charge needn't be the stable one at a given Fermi level.", "In r²SCAN the correction for the charge's images gives +5 Å³ of the relaxation volume of the lowest form, which is less sure for that."], "host_crystal": {"space_group": "R-3c", "a_b_c_Å": {"r²SCAN": [4.759, 4.759, 12.996], "HSE06": [4.753, 4.753, 12.98], "PBEsol": [4.774, 4.774, 13.014]}, "volume_per_atom_Å3": {"r²SCAN": 8.5, "HSE06": 8.46, "PBEsol": 8.56}, "bulk_modulus_GPa": {"r²SCAN": 255, "HSE06": 258, "PBEsol": 242}, "elastic_constants_in_r²SCAN_GPa": {"C11": 499, "C12": 162, "C13": 119, "C14": 22, "C24": -22, "C33": 503, "C44": 150, "C56": 22, "C66": 168}, "band_gap_eV": {"r²SCAN": 7.15, "HSE06": 8.17, "PBEsol": 6.04}, "gap_under_pressure_meV_per_GPa": {"r²SCAN": 49.6, "HSE06": 51.3, "PBEsol": 49.4}}, "lowest_form": {"charge": 4, "net_spin_μB": 0, "structure_in_r²SCAN": {"point_group_within_0.1_Å": "32", "in_words": "One C lies between the sites, with 3 O at 1.29 Å. One Al lies between the sites, with 3 O at 1.80 Å, 3 O at 2.04 Å and 1 Al at 2.45 Å. A second has the same distances. A site of Al, which in the perfect crystal has 6 neighbours at a mean 1.91 Å, is empty, with 6 O at 1.85 to 1.90 Å from its middle. A second has the same distances.", "nearest_atoms_Å": ["Al 0.00 0.00 -2.85", "C 0.00 0.00 0.00", "Al 0.00 0.00 2.85", "O 1.29 0.00 0.00", "O -0.64 -1.12 0.00", "O -0.65 1.12 0.00", "O 0.77 1.50 2.21", "O 0.91 1.42 -2.21", "O -1.68 0.08 -2.21", "O 0.77 -1.50 -2.21", "O 0.91 -1.42 2.21", "O -1.68 -0.08 2.21", "O 1.52 0.07 4.22", "O -0.70 -1.35 4.22", "O -0.82 1.28 4.22", "O -0.82 -1.28 -4.22", "O 1.52 -0.07 -4.22", "O -0.70 1.35 -4.22", "Al 0.00 0.00 -5.30", "Al 0.00 0.00 5.30"]}, "Bader_charges_and_volumes_in_r²SCAN": "C +2.36 e and 2.6 Å³; Al +2.58 e and 3.1 Å³; Al +2.58 e and 3.1 Å³; the perfect host's Al +2.60 e and 3.1 Å³; the perfect host's O -1.73 e and 12.1 Å³", "elastic_dipole_eV": {"r²SCAN": [0.7, 0.7, 60.2, 0.0, 0.0, 0.0], "HSE06": [0.3, 0.3, 60.0, 0.0, 0.0, 0.0], "PBEsol": [1.1, 1.1, 58.4, 0.0, 0.0, 0.0]}, "relaxation_volume_Å3": {"r²SCAN": 13.7, "HSE06": 13.4, "PBEsol": 14.3}, "relaxation_volume_with_the_Fermi_level_at_the_conduction_band_Å3": {"r²SCAN": 45.5, "HSE06": 46.3, "PBEsol": 46.0}}, "saddle": {"charge": 4, "net_spin_μB": 0, "structure_in_r²SCAN": {"point_group_within_0.1_Å": "1", "in_words": "One C lies between the sites, with 3 O at 1.32 to 1.33 Å. The host's other largest moves are O by 0.60 Å, O by 0.45 Å, Al by 0.37 Å and O by 0.37 Å.", "nearest_atoms_Å": ["C 0.00 0.00 0.00", "O -0.13 -1.12 -0.69", "O 0.18 1.04 -0.81", "O 0.81 -0.17 1.05", "O -1.35 0.96 0.96", "Al -0.91 -0.15 -2.12"]}, "Bader_charges_and_volumes_in_r²SCAN": "C +2.12 e and 2.6 Å³", "elastic_dipole_eV": {"r²SCAN": [20.9, 8.3, 54.1, -3.6, -0.1, 6.0], "HSE06": [20.8, 8.3, 53.4, -3.4, 0.0, 6.0], "PBEsol": [19.8, 8.5, 53.1, -3.4, 0.1, 5.5]}, "relaxation_volume_Å3": {"r²SCAN": 18.0, "HSE06": 17.7, "PBEsol": 18.6}, "relaxation_volume_with_the_Fermi_level_at_the_conduction_band_Å3": {"r²SCAN": 49.8, "HSE06": 50.5, "PBEsol": 50.2}}, "hop": {"largest_moves_between_its_ends": "O by (-0.4, 0.4, 0.4) Å", "barrier_eV": {"r²SCAN": 3.63, "HSE06": 3.72, "PBEsol": 3.45}, "migration_dipole_eV": {"r²SCAN": [19.9, 7.3, -6.5, -3.6, -0.1, 6.0], "HSE06": [20.1, 7.7, -7.0, -3.4, 0.0, 6.0], "PBEsol": [18.3, 7.0, -5.7, -3.4, 0.1, 5.5]}, "migration_volume_Å3": {"r²SCAN": 4.0, "HSE06": 4.0, "PBEsol": 4.0}, "slopes_of_the_barrier": {"meV_per_%_of_biaxial_strain": {"(0 0 1)": {"r²SCAN": -302, "HSE06": -311, "PBEsol": -281}}, "meV_per_%_of_strain_under_uniaxial_stress": {"[1 0 0]": {"r²SCAN": -195, "HSE06": -196, "PBEsol": -178}, "[0 1 0]": {"r²SCAN": 5, "HSE06": 2, "PBEsol": 2}, "[1 1 0]": {"r²SCAN": -130, "HSE06": -133, "PBEsol": -121}}}, "classical_rates_with_an_assumed_prefactor_of_1e13_per_s": {"at_400_°C": {"log10_of_hops_per_s": {"r²SCAN": -14.2, "HSE06": -14.8, "PBEsol": -12.8}, "factor_at_1_GPa_of_pressure": {"r²SCAN": 0.65, "HSE06": 0.65, "PBEsol": 0.65}, "range_of_the_methods_in_decades": 2.0}, "at_1000_°C": {"log10_of_hops_per_s": {"r²SCAN": -1.4, "HSE06": -1.7, "PBEsol": -0.7}, "factor_at_1_GPa_of_pressure": {"r²SCAN": 0.79, "HSE06": 0.8, "PBEsol": 0.79}, "range_of_the_methods_in_decades": 1.1}}}, "agreement_of_the_methods": "Each of the defect's volumes and slopes has 3 methods. Of the 8 that aren't close to zero, they agree on every sign, and their range is a median 6% of the largest size.", "series_in_r²SCAN": {"hydrostatic_pressure": {"volume_change_%": [-1.5, 0.0, 1.5], "pressure_GPa": [3.96, 0.0, -3.71], "lowest_form": {"mean_distance_from_C_to_its_3_nearest_O_Å": [1.287, 1.289, 1.291]}, "saddle": {"mean_distance_from_C_to_its_3_nearest_O_Å": [1.328, 1.33, 1.331]}, "barrier_eV": [3.729, 3.631, 3.536]}, "biaxial_strain_on_(0 0 1)": {"strain_%": [-2.0, -1.0, 0.0, 1.0, 2.0], "stress_GPa": [-12.97, -6.27, 0.0, 5.85, 11.31], "volume_change_per_unit_strain": 1.53, "lowest_form": {"mean_distance_from_C_to_its_3_nearest_O_Å": [1.282, 1.286, 1.289, 1.292, 1.295]}, "saddle": {"mean_distance_from_C_to_its_3_nearest_O_Å": [1.326, 1.328, 1.33, 1.331, 1.331]}, "barrier_eV": [4.211, 3.927, 3.631, 3.323, 3.0]}, "uniaxial_stress_along_[1 0 0]_unless_another_is_named": {"strain_%": [-1.0, 0.0, 1.0], "stress_GPa": [-4.31, 0.0, 4.23], "volume_change_per_unit_strain": 0.54, "lowest_form": {"mean_distance_from_C_to_its_3_nearest_O_Å": [1.288, 1.289, 1.29]}, "saddle": {"direction": ["[0 1 0]", null, "[1 0 0]"], "mean_distance_from_C_to_its_3_nearest_O_Å": [1.326, 1.33, 1.328]}, "barrier_eV": [3.625, 3.631, 3.431]}}, "run_times": ["r²SCAN relaxation and search for lower states of the perfect supercell, in the DFT code (190 atoms): 118 s on 8 vCPUs (AMD EPYC).", "r²SCAN relaxation and search for lower states, in the DFT code (191 atoms): 419 s on 8 vCPUs (Intel Xeon).", "r²SCAN relaxations and searches for lower states under strain of the perfect supercell, in the DFT code, 4 runs (190 atoms): 194 to 291 s each on 8 vCPUs (AMD EPYC).", "r²SCAN relaxations and searches for lower states under strain, in the DFT code (191 atoms): 838 s on 8 vCPUs (AMD EPYC).", "r²SCAN saddle search and search for lower states, in the DFT code (191 atoms): 1,891 s on 8 vCPUs (Intel Xeon).", "r²SCAN saddle searches and searches for lower states under strain, in the DFT code (191 atoms): 2,871 s on 8 vCPUs (Intel Xeon).", "HSE06 relaxation and search for lower states of the perfect supercell, in the DFT code (190 atoms): 35 s on one H200.", "HSE06 relaxation and search for lower states, in the DFT code (191 atoms): 24 s on one H100.", "HSE06 saddle search and search for lower states, in the DFT code (191 atoms): 38 s on one H100.", "PBEsol relaxation and search for lower states of the perfect supercell, in the DFT code (190 atoms): 55 s on 8 vCPUs (AMD EPYC).", "PBEsol relaxation and search for lower states, in the DFT code (191 atoms): 60 s on 8 vCPUs (AMD EPYC).", "PBEsol saddle search and search for lower states, in the DFT code (191 atoms): 84 s on 8 vCPUs (AMD EPYC)."]}